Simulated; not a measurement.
{"formula": "Bi6Cu3S10I", "space_group": "Pnma", "property": "a calculation that gave no result", "of": "relaxed structure and ground state", "method": {"name": "r²SCAN", "program": "VASP 6.6.1", "in_general": "The crystal is relaxed with density functional theory in VASP, a plane-wave PAW code, using r²SCAN, a meta-GGA functional, with spin. DFT starts from a learned potential's guess (PET-MAD or PET-OMat) where that lies near the starting structure, and from the starting structure too where the guess goes far. A few collinear magnetic orders are tried wherever a moment survives, and the relaxation keeps the starting symmetry unless such an order lowers it. All this is at 0 K, for perfectly ordered crystals, without zero-point energy, spin–orbit coupling, a Hubbard U or long-range dispersion forces. VASP gives the energies, forces and stresses, and our own optimiser moves the atoms and the cell, with the stress corrected for the finite cutoff."}, "notes": ["Its times may leave out other runs that it had begun."], "structure": {"relaxed_in": null, "starting_structure": "a measured one from the Crystallography Open Database", "before_relaxation": {"space_group": "Pnma", "cell": {"a": 17.476, "b": 4.008, "c": 27.391}, "sites": [["Bi", "4c", 0.0088, 0.25, 0.1457], ["Bi", "4c", 0.136, 0.25, 0.7421], ["Bi", "4c", 0.2433, 0.25, 0.345], ["Bi", "4c", 0.336, 0.25, 0.0738], ["Bi", "4c", 0.3998, 0.25, 0.5067], ["Bi", "4c", 0.4566, 0.25, 0.9375], ["Cu", "4c", 0.0509, 0.25, 0.3115], ["Cu", "4c", 0.3174, 0.25, 0.6191], ["Cu", "4c", 0.3503, 0.25, 0.7523], ["S", "4c", 0.0297, 0.25, 0.9464], ["S", "4c", 0.0836, 0.25, 0.5116], ["S", "4c", 0.1372, 0.25, 0.0764], ["S", "4c", 0.1425, 0.25, 0.8371], ["S", "4c", 0.1929, 0.25, 0.635], ["S", "4c", 0.24, 0.25, 0.2498], ["S", "4c", 0.3757, 0.25, 0.834], ["S", "4c", 0.4068, 0.25, 0.679], ["S", "4c", 0.4705, 0.25, 0.2522], ["S", "4c", 0.4746, 0.25, 0.1147], ["I", "4c", 0.2506, 0.25, 0.9546]]}}, "notes_on_the_results": {"notes": ["It was stopped before it finished."]}, "run_times": {"this_calculation": ["The learned potential PET-MAD, first guess at the structure, which DFT may not use (80 atoms): 14 s on 4 vCPUs (AMD EPYC).", "VASP, r²SCAN single point (80 atoms, 5 k-points, spin-polarised, light settings): 48 min on 16 vCPUs (Intel Xeon).", "The learned potential PET-OMat, finite-difference Hessian to precondition DFT's relaxation (80 atoms): 18 s on 4 vCPUs (Intel Xeon).", "VASP, r²SCAN relaxation, unfinished (80 atoms, 8 k-points): 10 h on 32 vCPUs (Intel Xeon).", "Together these used 333 vCPU-hours."]}}